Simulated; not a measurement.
{"formula": "GeS2", "space_group": "I4_1/acd", "property": "point defect", "of": {"defect": "S on Ge's site"}, "method": {"name": "DD-RSH-CAM supercell at one k-point, with the atoms held where r²SCAN+rVV10 left them after a search in PBEsol, and corrected for its size", "program": "VASP 6.6.1, with our DFT code for the band gap and the permittivities, and pydefect 0.10.1 for the correction"}, "notes": ["Charges from +2 to −2 were calculated, in a supercell of 48 atoms whose images lie 11.0 Å apart. There, at one mean-value k-point, away from Γ, VASP relaxed 20 defect structures with PBEsol, and then, with r²SCAN+rVV10, the best at each charge that the defect held. A relaxation stops, often at its first step in the second functional, once it is predicted to gain under 4 meV more in the first or 8 meV in the second, and that gain is counted. One that runs out of steps may have up to 50 meV left. The size correction (after Kumagai and Oba) uses a static permittivity of 6.4 to 6.8 by axis.", "Only the nearest neighbours are listed, so longer bonds may be left out.", "The remaining notes are on the crystal's structure and ground state.", "The gap in r²SCAN+rVV10 is typically 20 to 30% too narrow, by our tests."], "caution": "Some of these results are doubtful; see the notes after them.", "values": {"host_band_gap_eV": 4.12, "stable_charges": [2, 1, 0, -1, -2], "transition_levels": [{"charges": "+2/+1", "above_valence_band_eV": 0.95, "below_conduction_band_eV": 3.17}, {"charges": "+1/0", "above_valence_band_eV": 1.53, "below_conduction_band_eV": 2.58}, {"charges": "0/-1", "above_valence_band_eV": 2.38, "below_conduction_band_eV": 1.74}, {"charges": "-1/-2", "above_valence_band_eV": 2.87, "below_conduction_band_eV": 1.24}]}, "structure": {"origin_choice": 2, "cell": {"a": 11.046, "c": 18.837}, "sites": [["Ge", "32g", 0.0943, 0.1247, 0.3109], ["S", "16d", 0, 0.25, 0.0137], ["S", "16e", 0.2125, 0, 0.25], ["S", "32g", 0.0307, 0.0136, 0.8759]], "relaxed_in": "r²SCAN+rVV10", "starting_structure": "a calculated one from the Materials Project"}, "ground_state": {"method": "r²SCAN+rVV10", "program": "our DFT code", "energy_above_hull_meV_per_atom": 0, "magnetic_order": "none"}, "notes_on_the_results": {"notes": ["VASP then ran DD-RSH-CAM on five of the defect's structures and on the perfect cell, with the atoms held. Those are the states that were stable in r²SCAN or might become so, and the hybrid hasn't tested any other charge. The valence-band top is the perfect cell's highest level, moved by r²SCAN's step from its k-point to the true top, and the gap of 4.1 eV is DD-RSH-CAM's by our DFT code. DD-RSH-CAM's share of exact exchange falls from 100% at short range to 20% at long range, which is the inverse of the crystal's electronic permittivity, and is half way between at 0.4 Å.", "As the Fermi level rises through the gap, the defect's charge goes from +2 to +1, then 0, then −1, then −2. (+2/+1) lies 0.95 eV above the valence-band top and 3.17 eV below the conduction-band bottom. (+1/0) lies 1.53 eV above the valence-band top and 2.58 eV below the conduction-band bottom. (0/−1) lies 2.38 eV above the valence-band top and 1.74 eV below the conduction-band bottom. (−1/−2) lies 2.87 eV above the valence-band top and 1.24 eV below the conduction-band bottom.", "Counting from the valence-band top, the study from r²SCAN+rVV10's energies, in HSE06's gap of 3.4 eV, has (+2/+1) at 0.33 eV; (+1/0) at 1.01 eV; (0/−1) at 1.93 eV; (−1/−2) at 2.40 eV. That puts (+2/+1) 3.02 eV, (+1/0) 2.35 eV, (0/−1) 1.43 eV and (−1/−2) 0.96 eV below HSE06's conduction-band bottom.", "At a charge of +2, it has 3 S at 2.03 Å, where Ge had 4 S at 2.22 Å (of which 1 S is now 3.86 Å away), and lies 0.9 Å off the site, and one S atom has moved 1.0 Å away from the defect's site, and two S have formed a bond of 2.08 Å. At a charge of +1, with one unpaired electron and 60% of the atoms' spin on one S, it has 2 S at 2.06 Å, where Ge had 4 S at 2.22 Å (of which 2 S are now 2.64 to 3.09 Å away), and one S atom has moved 1.1 Å away from the defect's site, and two S have formed a bond of 2.11 Å. At a charge of 0, it has 3 S at 2.09 to 2.12 Å, where Ge had 4 S at 2.22 Å (of which 1 S is now 2.77 Å away), and lies 0.3 Å off the site. At a charge of −1, with one unpaired electron and 53% of the atoms' spin on one S, it has 2 S at 2.04 to 2.11 Å, where Ge had 4 S at 2.22 Å (of which 2 S are now 2.58 to 3.51 Å away), and lies 1.2 Å off the site. At a charge of −2, it has 2 S at 2.04 to 2.16 Å, where Ge had 4 S at 2.22 Å (of which 2 S are now 2.75 to 3.52 Å away), and lies 1.1 Å off the site.", "At a charge of +1, DD-RSH-CAM leaves a force of 0.9 eV/Å, net of any in the perfect cell, on an atom, so that state might gain up to some tenths of an eV by relaxing.", "Another form of this crystal is 2 meV per atom lower, so this one may be unstable to a distortion that this supercell can't hold."], "on_the_method": {"known_error": "This sort of defect wasn't checked systematically, but donors' levels deeper than 0.1 eV were 0.4 eV from measured ones on average, and anion vacancies' 0.2 eV."}}, "run_times": {"this_property": ["Our DFT code, r²SCAN DFPT permittivity and Born charges with their ground state (48 atoms, 16 k-points, further k-points of its own for the field's response): 49 s on 16 vCPUs (AMD EPYC).", "Our DFT code, RPA@r²SCAN dielectric matrix at one q-point with its ground state (48 atoms, 1 k-point, 4,794 empty bands, 100 eV screening cutoff): 13 min on 16 vCPUs (AMD EPYC).", "Our DFT code, DD-RSH-CAM single point (48 atoms, 9 k-points): 3.5 min on 32 vCPUs (AMD EPYC).", "Our DFT code, DD-RSH-CAM's screened stand-in single point with band energies (48 atoms, 9 k-points, bands at 2 k-points): 5.8 min on 32 vCPUs (AMD EPYC).", "Our DFT code, r²SCAN single point (48 atoms, 2×2×2 k-mesh): 22 s on 4 vCPUs (AMD EPYC).", "Our DFT code, r²SCAN single point (48 atoms, 32 k-points): 20 s on 16 vCPUs (AMD EPYC).", "Our DFT code, r²SCAN single point with band energies, 4 runs (48 atoms): from 15 s (16 k-points, bands at 4 k-points) to 40 s (2×2×2 k-mesh, bands at 31 k-points) on 16 vCPUs (AMD EPYC), summing to 99 s.", "Our DFT code, HSE06 single point with band energies (48 atoms, 9 k-points, bands at 2 k-points): 3.8 min on 32 vCPUs (AMD EPYC).", "Our DFT code, r²SCAN DFPT Γ-point phonons, permittivity and Born charges with their ground state (48 atoms, 16 k-points, further k-points of its own for the field's response): 4.5 min on 16 vCPUs (AMD EPYC).", "pydefect, finite-size charge corrections, 23 runs: 2 to 4 s each on 4 vCPUs, summing to 63 s.", "Its runs, timed or not, include those on the perfect crystal, and the semilocal search for the defect's structures."]}}